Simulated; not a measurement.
{"formula": "Sc2AsSe", "space_group": "R-3m", "property": "surface energy and work function", "of": {"face": "(1 0 -1 4)", "termination": "Sc2AsSe, with Sc2AsSe at 2.74 Å beneath it as cut"}, "method": {"name": "r²SCAN on a slab", "program": "dft", "known_error": "In our r²SCAN tests, work functions were 0.2 eV too low on average and up to 0.7 (37 faces of 16 crystals), and five elements' mean surface energies within 21% of measurement; compounds' are untested."}, "notes": ["The surface stress is rough: in our test on one face of a metal, it went from 0.8 to 1.9 N/m with the mesh and the thickness.", "The cut breaks 6.7 Sc–As (2.68 Å) and 6.7 Sc–Se (2.79 Å) bonds per nm², for the two new faces together.", "The slab is bare and stoichiometric. A learned potential (PET-OMat) chose its cut and starting positions, from which r²SCAN relaxed it. A reconstruction may have been missed, and no other thickness was tried."], "structure": {"cell": {"a": 3.862, "c": 19.055}, "sites": [["Sc", "6c", 0, 0, 0.2548], ["As", "3a", 0, 0, 0], ["Se", "3b", 0, 0, 0.5]], "relaxed_in": "r²SCAN", "starting_structure": "a calculated one from the Alexandria database", "slab": {"atoms": 24, "thickness_A": 16.4, "surface_cell": {"a": 3.86, "b": 7.76, "gamma": 90.0}}}, "values": {"surface_energy_J_per_m2": 0.63, "work_function_eV": 3.29, "tensile_surface_stress_averaged_over_directions_N_per_m": 1.8, "outer_atoms_move_out_from_slab_middle_A": {"Sc": {"least": -0.22, "greatest": -0.12}, "Se": 0.12, "As": 0.15}}, "ground_state": {"method": "r²SCAN", "program": "dft", "energy_above_hull_meV_per_atom": 6, "magnetic_order": "none"}, "notes_on_the_results": {"notes": ["The remaining notes are on the crystal's structure and ground state.", "The crystal lies 6 meV per atom above another structure of this formula, one from Alexandria in space group P6_3/mmc."]}, "run_times": {"this_property": ["The learned potential PET-OMat, first guess at the structure, which DFT may not use (4 atoms): 9 s on 4 vCPUs (AMD EPYC).", "The learned potential PET-OMat, screening and relaxations of candidate slabs, 3 runs (at most 112 atoms): from 24 s (1 face) to 77 s (13 faces) on 16 vCPUs (AMD EPYC), summing to 2.3 min.", "r²SCAN relaxation in a fixed cell, 4 runs (cell with vacuum): from 15 s (24 atoms, 50 k-points, 4 steps) to 1.8 min (40 atoms, 30 k-points, 6 steps) on 16 vCPUs, summing to 3.4 min.", "r²SCAN single point, 6 runs: from 33 s (8 atoms, 1,260 k-points) to 97 s (40 atoms, 63 k-points, cell with vacuum) on 16 vCPUs, summing to 5.5 min.", "r²SCAN single point, 2 runs (4 atoms): 1.8 min (2,352 k-points) and 2.9 min (3,920 k-points) on 4 vCPUs (Intel Xeon).", "Together these used 3.3 vCPU-hours.", "These runs were for 4 cuts of its faces together."]}}